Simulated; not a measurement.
{"conductor": "NbSi2 (C40)", "space_group": "P6_222 (180)", "shape": "a free-standing wire along [10-10]", "atoms_in_the_bare_cut's_repeat": "Nb10Si20", "nominal_diameter_nm_at_r²SCAN's_lattice": 0.82, "series": ["The wires of NbSi2 (C40) along [10-10]", "Conductors' bare wires of about 0.8 nm in diameter"], "about": "The ballistic conductance counts the channels that are open along the current, with the atoms at rest. It's the most that this perfect periodic structure could pass, with ideal contacts, and isn't a resistivity: a real line conducts far less once it's longer than a mean free path, and roughness can scatter its surface's states most.", "method": "Plane-wave PAW DFT in VASP, in r²SCAN, PBEsol and RPBE, at 450 eV, with the datasets Si and Nb_pv, about 11 Å of vacuum and no dipole correction. The structure is r²SCAN's, and in PBEsol and RPBE it's scaled evenly to that method's own bulk volume, without being relaxed again. The self-consistent run, which gives the work function, has a Gaussian smearing of 0.06 eV, and k-points that span 60 Å or more. In its fixed potential we took the bands and their slopes at 24 k-points in r²SCAN, on a mesh that is 3 times as fine near the Fermi level. Our own script then continued each level linearly across its cell of that mesh, found the chemical potential at 300 K, and averaged the number of open channels over the electrons' energies. The bulk's values are calculated likewise, along the same direction. The nominal diameter and cross-section are those of a cylinder that holds the conductor's atoms at the bulk's mean volume for an atom. The excess energy is at 0 K, over as much of the bulk crystal as its atoms make. 1 fΩ m² is 10⁻¹⁵ Ω m², and one quantum is 77.5 µS.", "structure_found_by": "Of the round cuts of about this diameter through the crystal, we took the one that breaks the fewest bonds for its girth and keeps near the formula, by a count of bonds and not by DFT. It keeps r²SCAN's bulk lattice along its axis, in the shortest repeat. PBEsol relaxed all its atoms, both as cut and from a shaken start with no symmetry. The shaken one ended no lower, to within 9 meV, so r²SCAN then relaxed the other. Longer repeats and other packings weren't searched, so it needn't be the lowest form, and a real wire might reconstruct or break up. r²SCAN's relaxation has 0.1 eV of smearing, and k-points that span 80 Å or more. With those it also tried a start with parallel moments and one with mixed signs. The cell is 0.010 eV lower with moments, so it was relaxed again with them, and the other methods start from those. Each method's final run also started from larger moments, whose state is taken, with no further relaxation, if it's over 3 meV lower. r²SCAN was also searched again with its final run's settings, from parallel and mixed moments, and the lowest settled state is taken if it's over 3 meV lower, in that method alone and with no further relaxation. Another magnetic order may be lower still.", "tests": "Our sums gave free electrons' exact conductance within 1% in one, two and three dimensions, but they can miscount at a node or a small gap, usually upwards, unless the mesh there is very fine. Several metals' bulk conductances are within about 1% of those that a second code, our DFT code, gave by another method, and CoSi's and CuAl2's within 3%. A finer mesh moved most tested bulks' by at most about 1%. In six wires, of Cu, Ru, Mo, NiAl, CoSi and NbAs, a cutoff of 600 eV, 5 Å more vacuum or denser k-points in the self-consistent run moved r²SCAN's conductance by at most 1.3%, its excess energy by 0.2% and its work function by 0.09 eV (2%). Two other settings matter more. ", "lab_check": "The conductance hasn't been checked against measurements. The work functions missed our check, on 24 clean faces of ten elements, in films of 1.5 nm or more, against Derry, Kern and Worth's recommended values (as arXiv:1902.07811 quotes them). On average r²SCAN's were 0.28 eV (5.9%) off, PBEsol's 0.20 eV (4.2%) and RPBE's 0.41 eV (8.7%), mostly too low, where our mark was 5%. Their changes between faces were 38 to 43% off, against a mark of 35%, though about 89% had the right sign.", "doubts": ["Some of these results are doubtful; see the notes after them."], "results": {"r²SCAN": {"ballistic_conductance_along": {"[10-10]": {"in_quanta_of_2e2_over_h": 3.29, "per_area_of_the_cross_section_per_fOhm_m2": 0.482, "the_bulk's_per_fOhm_m2": 0.344, "over_the_bulk's": 1.4, "quanta_with_the_chemical_potential_shifted_by_eV": {"-0.2": 3.39, "-0.1": 3.22, "+0.1": 3.46, "+0.2": 2.26}, "percent_in_the_up_spin": 53, "conductivity_over_the_bulk's_if_all_states_had_one_lifetime": 1.74}}, "density_of_states_at_the_chemical_potential_per_eV_and_atom_of_the_conductor": 0.483, "the_bulk's_density_of_states": 0.327, "work_function_eV": 4.17, "excess_energy_eV_per_atom": 0.903, "excess_energy_per_nominal_surface_J_m2": 2.02, "moments_in_the_atoms'_spheres_muB": {"least": 0.0, "most": 0.21, "sum": 1.52}}, "PBEsol": {"lengths_scaled_by": 0.9958, "ballistic_conductance_along": {"[10-10]": {"in_quanta_of_2e2_over_h": 3.58, "per_area_of_the_cross_section_per_fOhm_m2": 0.53, "the_bulk's_per_fOhm_m2": 0.349, "over_the_bulk's": 1.52, "quanta_with_the_chemical_potential_shifted_by_eV": {"-0.2": 3.37, "-0.1": 3.11, "+0.1": 2.93, "+0.2": 2.29}, "percent_in_the_up_spin": 50, "conductivity_over_the_bulk's_if_all_states_had_one_lifetime": 1.48}}, "density_of_states_at_the_chemical_potential_per_eV_and_atom_of_the_conductor": 0.976, "the_bulk's_density_of_states": 0.353, "work_function_eV": 4.2, "excess_energy_eV_per_atom": 0.985, "excess_energy_per_nominal_surface_J_m2": 2.23, "moments_in_the_atoms'_spheres_muB": {"least": 0.0, "most": 0.1, "sum": 0.74}}, "RPBE": {"lengths_scaled_by": 1.0076, "ballistic_conductance_along": {"[10-10]": {"in_quanta_of_2e2_over_h": 3.56, "per_area_of_the_cross_section_per_fOhm_m2": 0.514, "the_bulk's_per_fOhm_m2": 0.342, "over_the_bulk's": 1.5, "quanta_with_the_chemical_potential_shifted_by_eV": {"-0.2": 3.44, "-0.1": 3.19, "+0.1": 3.06, "+0.2": 2.33}, "percent_in_the_up_spin": 52, "conductivity_over_the_bulk's_if_all_states_had_one_lifetime": 1.58}}, "density_of_states_at_the_chemical_potential_per_eV_and_atom_of_the_conductor": 0.824, "the_bulk's_density_of_states": 0.365, "work_function_eV": 4.05, "excess_energy_eV_per_atom": 0.803, "excess_energy_per_nominal_surface_J_m2": 1.77, "moments_in_the_atoms'_spheres_muB": {"least": 0.0, "most": 0.14, "sum": 1.04}}, "PBEsol+SOC": {"no_result": "It's magnetic in PBEsol, and we added spin–orbit coupling only where there are no moments."}}, "agreement_on_the_conductance_per_area": {"[10-10]": {"range_across_methods_as_percent_of_their_mean": 9, "it_is": "above the bulk's in every method"}}, "inside_the_wire": {"about": "In r²SCAN. The shares of the conductance along [10-10] weigh each state by its projections on the atoms' spheres, which favour d orbitals.", "a_bond_joins_atoms_of_the_ideal_cut_within_A": 3.14, "percent_of_the_bulk's_bonds_lost": 28, "mean_change_in_a_bond's_length_percent": -1.8, "widest_distance_across_between_nuclei_A": 7.0, "percent_of_atoms_that_lost_a_bond": 80, "percent_of_the_conductance_on_those": 88}, "structure_in_r²SCAN": {"repeat_A": [[8.3246, 0.0, 0.0]], "currents'_directions": {"[10-10]": [1.0, 0.0, 0.0]}, "atoms_A": [["Si", 7.699, 4.411, 8.883], ["Si", 0.626, 4.411, 6.705], ["Nb", 2.081, 4.5, 8.788], ["Nb", 6.243, 4.5, 6.8], ["Si", 4.788, 4.589, 8.883], ["Si", 3.536, 4.589, 6.705], ["Si", 0.616, 2.225, 8.953], ["Si", 7.708, 2.225, 6.635], ["Nb", 2.075, 2.195, 6.748], ["Nb", 6.249, 2.195, 8.84], ["Si", 3.485, 2.117, 8.87], ["Si", 4.84, 2.117, 6.719], ["Si", 1.502, 3.39, 11.099], ["Nb", 4.169, 3.379, 10.957], ["Si", 6.854, 3.455, 11.027], ["Si", 1.471, 3.455, 4.561], ["Nb", 4.155, 3.379, 4.631], ["Si", 6.823, 3.39, 4.49], ["Si", 4.779, 6.775, 6.635], ["Si", 3.546, 6.775, 8.954], ["Nb", 6.238, 6.805, 8.84], ["Nb", 2.087, 6.805, 6.748], ["Si", 0.678, 6.883, 8.87], ["Si", 7.647, 6.883, 6.719], ["Si", 2.661, 5.61, 11.099], ["Nb", -0.007, 5.621, 10.957], ["Si", 2.691, 5.545, 4.561], ["Si", 5.633, 5.545, 11.027], ["Nb", 0.007, 5.621, 4.631], ["Si", 5.664, 5.61, 4.49]], "their_moments_muB": [0.0, 0.0, 0.0, 0.0, 0.0, 0.0, 0.0, 0.0, 0.0, 0.0, 0.0, 0.0, 0.0, 0.0, 0.0, 0.0, 0.0, 0.0]}, "notes_on_the_results": {"doubts": ["It has moments in r²SCAN, unlike the bulk in these runs. r²SCAN tends to overestimate a metal's moments, so they may be too large or spurious.", "Its moments gain only 10 meV, on few k-points, and weren't checked on denser ones, which removed some such gains in other wires."]}, "run_times": ["r²SCAN relaxation of a bulk crystal, in VASP, 2 runs (9 atoms): 94 to 308 s each on 16 vCPUs (AMD EPYC).", "r²SCAN bands of a bulk crystal, in VASP (9 atoms): 323 s on 32 vCPUs (AMD EPYC).", "PBEsol relaxation of a bulk crystal, in VASP, 2 runs (9 atoms): 70 to 167 s each on 16 vCPUs (AMD EPYC).", "PBEsol bands of a bulk crystal, in VASP (9 atoms): 148 s on 32 vCPUs (AMD EPYC).", "RPBE relaxation of a bulk crystal, in VASP, 2 runs (9 atoms): 39 to 211 s each on 16 vCPUs (AMD EPYC).", "RPBE bands of a bulk crystal, in VASP (9 atoms): 191 s on 32 vCPUs (Intel Xeon).", "PBEsol bands with spin–orbit coupling of a bulk crystal, in VASP (9 atoms): 907 s on 32 vCPUs (AMD EPYC).", "PBEsol relaxation of a wire, in VASP, 2 runs (30 atoms): 276 to 342 s each on 32 vCPUs (AMD EPYC).", "r²SCAN relaxation of a wire, in VASP, 2 runs (30 atoms): 580 to 1,175 s each on 32 vCPUs (AMD EPYC).", "r²SCAN single point of a wire, in VASP, 5 runs (30 atoms): 336 to 1,179 s each on 32 vCPUs (AMD EPYC).", "r²SCAN bands of a wire, in VASP (30 atoms): 4,096 s on 32 vCPUs (AMD EPYC).", "r²SCAN single point of a bulk crystal, in VASP (9 atoms): 421 s on 16 vCPUs (AMD EPYC).", "PBEsol bands of a wire, in VASP (30 atoms): 1,533 s on 32 vCPUs (AMD EPYC).", "PBEsol single point of a wire, in VASP (30 atoms): 212 s on 32 vCPUs (AMD EPYC).", "PBEsol single point of a bulk crystal, in VASP (9 atoms): 136 s on 16 vCPUs (Intel Xeon).", "RPBE bands of a wire, in VASP (30 atoms): 1,561 s on 32 vCPUs (AMD EPYC).", "RPBE single point of a wire, in VASP (30 atoms): 404 s on 32 vCPUs (Intel Xeon).", "RPBE single point of a bulk crystal, in VASP (9 atoms): 113 s on 16 vCPUs (AMD EPYC)."]}